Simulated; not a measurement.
{"formula": "Sc4Mg3Pd", "space_group": "P4/mmm", "property": "electric field gradients and quadrupole couplings", "method": {"name": "r²SCAN", "program": "our DFT code", "known_error": "In our tests on 74 crystals, none a known magnet or with a U, 83 quadrupole couplings lay typically 10% from the measured ones, but small ones can be far off, and in four salts with nearly degenerate d orbitals Fe's Mössbauer splittings were mostly 1.6 to 3 times too large."}, "notes": ["The gradients are for atoms at rest. Vzz is the tensor's principal value of largest size. A coupling is the size of eQVzz/h, for the isotope's tabulated quadrupole moment Q (Stone, IAEA, INDC(NDS)-0833, 2021). A site's number counts its element's sites in the structure's order.", "The gradient at Pd is what is left of large parts that cancel. In our repeats of gradients over 0.3 × 10²¹ V/m² that passed our other checks, our DFT code's and VASP's sizes differed by over a quarter at 3 of 36 sites of Pd and 12 of 55 of Pt.", "The gradients are those of the magnetic state, whose order, uneven filling of the orbitals or slight distortion can give a site a gradient or an asymmetry that the structure's symmetry forbids. Where it makes a site's atoms differ, the largest is given. An NQR line leaves out the hyperfine field of that order, which would split it."], "caution": "Some of these results are doubtful; see the notes after them.", "structure": {"cell": {"a": 3.441, "c": 14.71}, "sites": [["Sc", "2g", 0, 0, 0.1326], ["Sc", "2g", 0, 0, 0.3956], ["Mg", "1c", 0.5, 0.5, 0], ["Mg", "2h", 0.5, 0.5, 0.2618], ["Pd", "1d", 0.5, 0.5, 0.5]], "relaxed_in": "r²SCAN", "starting_structure": "a calculated one from the Alexandria database"}, "values": {"sites": {"Sc1": {"Vzz_1e21_V_per_m2": 0.73, "asymmetry": 0.0, "Vzz_axis": "along c", "isotope": "45Sc", "quadrupole_coupling_size_MHz": 3.91, "highest_NQR_line_MHz": 0.837}, "Sc2": {"Vzz_1e21_V_per_m2": 0.81, "asymmetry": 0.0, "Vzz_axis": "along c (towards a neighbouring Sc)", "isotope": "45Sc", "quadrupole_coupling_size_MHz": 4.33, "highest_NQR_line_MHz": 0.928}, "Mg1": {"Vzz_1e21_V_per_m2": 0.02}, "Mg2": {"Vzz_1e21_V_per_m2": 0.25, "asymmetry": 0.0, "isotope": "25Mg", "quadrupole_coupling_size_MHz": 1.22, "highest_NQR_line_MHz": 0.366}, "Pd": {"Vzz_1e21_V_per_m2": -4.15, "asymmetry": 0.0, "isotope": "105Pd", "quadrupole_coupling_size_MHz": 66.3, "highest_NQR_line_MHz": 19.9}}}, "ground_state": {"method": "r²SCAN", "program": "our DFT code", "energy_above_hull_meV_per_atom": 25, "magnetic_order": "antiferromagnetic", "kind_of_order_is_decided_in_this_method": false}, "notes_on_the_results": {"notes": ["At Mg1, Mg2 and Pd, a coarser mesh of k-points may change the gradient by up to a quarter, or by 0.04 × 10²¹ V/m² where it is small.", "At Mg1 the asymmetry comes out as 0.00, and 25Mg's coupling and highest NQR line as 0.075 and 0.022 MHz. Only Vzz is given as a value, and it shows only that the gradient is near zero, since in a metal so small a one may be mostly the k-mesh's noise.", "The remaining notes are on the crystal's structure and ground state.", "The magnetic order is undecided, since the lowest states are too close to rank with confidence. DFT often gives a metal weak moments that the real one lacks, so this one's may not be real."]}, "run_times": {"this_property": ["Our DFT code, r²SCAN single point with electric field gradients, 2 runs (8 atoms, spin-polarised): 46 s (1,014 k-points) and 87 s (2,312 k-points) on 16 vCPUs (AMD EPYC)."]}}